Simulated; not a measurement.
{"formula": "TlH3F4", "space_group": "R-3c", "property": "spin–orbit splittings at the band edges", "method": {"name": "r²SCAN with spin–orbit coupling", "program": "dft", "known_error": "In our tests on 11 semiconductors with no atom heavier than tellurium, r²SCAN's split-off energies were typically 5% under the measured ones (in Carrier and Wei, arXiv:cond-mat/0403409), while its gaps are usually too narrow, and its spin splittings have had only one test against measurement (Sakano et al., arXiv:1205.3005)."}, "notes": ["The bands, and so the gap, were made self-consistent with spin–orbit coupling, with no atom moved.", "The crystal has an inversion, which with time reversal keeps every level twofold, so no band's spins are split.", "Coordinates of k are in the reciprocal axes of the conventional cell.", "The remaining notes are on the crystal's structure and ground state.", "Without spin–orbit coupling, the gap in r²SCAN of a halide of Tl or Pb is typically about 10% too narrow.", "With spin–orbit coupling a gap in r²SCAN is usually too narrow, so it needn't be nearer the real one than the gap without."], "values": {"r²SCAN_gap_without_the_coupling_eV": 5.53, "r²SCAN_gap_with_the_coupling_eV": 5.23, "valence_top_at": "Γ", "conduction_bottom_at": "zone-boundary point k = (0, 0.5, 1)", "valence_spin_splitting_meV": 0, "valence_spin_splitting_coefficient_α_eV_Å": 0, "conduction_spin_splitting_meV": 0, "conduction_spin_splitting_coefficient_α_eV_Å": 0}, "structure": {"cell": {"a": 7.731, "c": 12.02}, "sites": [["Tl", "6b", 0, 0, 0], ["H", "18e", 0.1842, 0, 0.25], ["F", "6a", 0, 0, 0.25], ["F", "18e", 0.311, 0, 0.25]], "relaxed_in": "r²SCAN", "starting_structure": "a calculated one, made by putting other elements into a structure from the Materials Project or the Crystallography Open Database and relaxing it with the learned potential PET-OMat"}, "ground_state": {"method": "r²SCAN", "program": "dft", "energy_above_hull_meV_per_atom": 0, "magnetic_order": "none"}, "notes_on_the_results": {"notes": ["Without the coupling, neither edge is a threefold level that lies clear of the other bands, so no split-off energy is given."]}, "run_times": {"this_property": ["r²SCAN+SOC single point with band energies (16 atoms, 50 k-points, with a search for the band edges over many further k-points): 8 s on 16 vCPUs (AMD EPYC)."]}}